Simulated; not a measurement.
{"formula": "YOI", "space_group": "P4/nmm", "property": "effective masses", "method": {"name": "r²SCAN+rVV10 without spin–orbit coupling or phonons, as the bare bands' conductivity masses, averaged over each edge's carriers at 300 K", "program": "The DFT code and BoltzTraP2 26.3.1", "known_error": "In our tests against HSE06 with spin–orbit coupling, r²SCAN's mean masses were 8% off for the electrons of 12 semiconductors and 13% off for the holes of nine, which were mostly too light."}, "notes": ["A carrier's mass is the harmonic mean over directions.", "The distance to the next band is the least at one k-point, among the states within 0.1 eV of the edge.", "Spin–orbit coupling on its heavy atoms can change the masses markedly.", "Coordinates of k are in the reciprocal axes of the conventional cell.", "The remaining notes are on the crystal's structure and ground state.", "The gap in r²SCAN+rVV10 is typically 20 to 30% too narrow, by our tests.", "With spin–orbit coupling a gap in r²SCAN+rVV10 is usually too narrow, so it needn't be nearer the real one than the gap without."], "caution": "Some of these results are doubtful; see the notes after them.", "structure": {"origin_choice": 2, "cell": {"a": 3.922, "c": 9.196}, "sites": [["Y", "2c", 0.25, 0.25, 0.118], ["O", "2a", 0.75, 0.25, 0], ["I", "2c", 0.25, 0.25, 0.6762]], "relaxed_in": "r²SCAN+rVV10", "starting_structure": "a calculated one from the Materials Project"}, "values": {"electron_mass_mₑ": 1.8, "electron_masses_by_direction_mₑ": {"in the ab plane": 2.4, "along c": 1.1}, "electron_density_of_states_mass_mₑ": 5.9, "effective_density_of_conduction_states_at_300_K_per_cm3": 3.6e+20, "conduction_bottom_at": "near k = (0.44, 0.42, 0.06)", "distance_to_the_next_conduction_band_eV": 0.0, "hole_mass_mₑ": 0.7, "hole_masses_by_direction_mₑ": {"in the ab plane": 0.51, "along c": 2.9}, "hole_density_of_states_mass_mₑ": 3.7, "effective_density_of_valence_states_at_300_K_per_cm3": 1.8e+20, "valence_top_at": "near k = (0.33, 0, 0)", "distance_to_the_next_valence_band_eV": 0.0}, "ground_state": {"method": "r²SCAN+rVV10", "program": "dft", "energy_above_hull_meV_per_atom": 0, "magnetic_order": "none"}, "notes_on_the_results": {"notes": ["Two bands meet at the conduction bottom, to within 5 meV.", "With spin–orbit coupling the valence top is at Γ, so the holes' masses may differ from these.", "The remaining notes are on the crystal's structure and ground state.", "Learned potentials relaxed some other structures of this formula and put them higher, and DFT didn't calculate them, so one may still be lower."]}, "run_times": {"this_property": ["r²SCAN+rVV10 single point with band energies, 2 runs (6 atoms, 64 k-points): 5 s (bands at 1 k-point) and 6 s (bands at 50 k-points) on 4 vCPUs (AMD EPYC).", "r²SCAN+rVV10 single point with band energies, 5 runs (6 atoms, 64 k-points): from 5 s (bands at 253 k-points) to 16 s (bands at 256 k-points) on 16 vCPUs, summing to 41 s.", "BoltzTraP2, band interpolation and Boltzmann transport (6 atoms, 6 bands, 755 irreducible k-points): 23 s on 4 vCPUs (Intel Xeon).", "Together these used 13 vCPU-minutes."]}}